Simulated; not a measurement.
{"formula": "AuNb2S4", "space_group": "P3m1", "property": "optical response and colour of a metal", "method": {"name": "r²SCAN+rVV10", "program": "dft", "known_error": "In our tests on 21 metals, its reflectance near 633 nm missed the measured one by 4 percentage points in the median, but by 19 to 28 in copper, TiN and AuAl₂, and in an earlier test by 38 in VN."}, "notes": ["The spectrum is that of independent particles, without local fields or spin–orbit coupling. The free electrons' damping isn't calculated, but taken as 0.1 eV. The transitions between bands are smeared by 0.1 eV, and their lifetimes, which would smooth peaks and dips, are left out.", "A reflectance is a flat surface's at normal incidence, and the colour is that of its mirror reflection in daylight. They and ε are means over polarisations. The film is free-standing and has that mean ε, and the sunlight is AM1.5G. The sphere is far smaller than the wavelength, and a value for a range is a mean over photon energy.", "Local fields would change ε most for light polarised perpendicular to its layers.", "The lowest plasmon is taken as the first energy at which ε₁ rises through zero with an ε₂ under 2, or under 5 if that zero is sharp. The strongest peak of energy loss can lie far higher."], "structure": {"cell": {"a": 3.372, "c": 13.306}, "sites": [["Au", "1a", 0, 0, 0], ["Nb", "1a", 0, 0, 0.2578], ["Nb", "1b", "1/3", "2/3", 0.7106], ["S", "1a", 0, 0, 0.5978], ["S", "1a", 0, 0, 0.8266], ["S", "1b", "1/3", "2/3", 0.1409], ["S", "1b", "1/3", "2/3", 0.3716]], "relaxed_in": "r²SCAN+rVV10", "starting_structure": "a guess, made by putting other elements into another crystal's structure, and relaxing or resizing it with learned potentials"}, "values": {"unscreened_plasma_energy_of_free_electrons_eV": 2.42, "least_unscreened_plasma_energy_over_polarisations_eV": 0.46, "polarisation_of_plasmon_and_onset": "across c", "lowest_plasmon_eV": 0.81, "interband_onset_eV": null, "width_of_clear_window_above_plasmon_eV": 0.37, "reflectance_percent": {"450 nm": 40, "550 nm": 37, "633 nm": 33, "650 nm": 32}, "permittivity_at_633_nm": {"ε1": 12, "ε2": 4.4}, "interband_ε2": {"0.5 eV": 0.05, "0.75 eV": 0.0, "1 eV": 1.0, "1.25 eV": 5.5, "1.5 eV": 5.2, "2 eV": 4.4, "3 eV": 14, "5 eV": 13}, "colour_CIELAB": {"L*": 67, "a*": -3, "b*": -4, "C*": 5}, "sunlight_absorbed_by_an_opaque_piece_percent": 64, "daylight_through_a_10_nm_film_percent": 42, "width_of_hyperbolic_range_eV": 0.37, "absorption_of_a_small_sphere_in_water_um2_per_um3": {"400 to 700 nm": 6.8, "700 to 1350 nm": 2.7}, "mean_interband_ε2_from_800_to_2500_nm": 2.4}, "ground_state": {"method": "r²SCAN+rVV10", "program": "dft", "energy_above_hull_meV_per_atom": 90, "magnetic_order": "none"}, "notes_on_the_results": {"notes": ["The free electrons' plasma energy is 2.42 eV (2.9 across c and 0.5 along c). The plasmon is given for light polarised across c, where the crystal conducts best. With the transitions between bands, the lowest plasmon lies at 0.81 eV, where that polarisation's ε₁ rises through zero and ε₂, with the free electrons' part, is 1.6. By axis, the lowest plasmons are: 0.81 eV across c and none under 8 eV (a zero at 0.32 eV is too damped) along c.", "Up to 8 eV, the mean ε₂ of the transitions between bands has local peaks of 5.9 at 1.4 eV, 15 at 3.1 eV and 13 at 5.0 eV. For light polarised across c, the ε₂ of the transitions between bands is already over 1 at 0.3 eV, the lowest energy that is looked at, so no onset is given. But it falls under 1 higher up. Counting only energies below 5 eV, it stays there longest from 0.38 eV, and that stretch ends at 1.17 eV. It stays under 1 from the plasmon up to 1.17 eV, which is a clear window of 0.37 eV.", "At 633 nm, depending on the polarisation, it reflects 32% across c and 34% along c, a contrast of 2 points.", "Between 0.5 and 5 eV, a small sphere of it in water absorbs with its most prominent peak at 0.73 eV, where its cross-section for each volume is 24 μm² per μm³ and ε is −3.3 + 2.2i for the polarisation that absorbs most. By 5 eV that cross-section has risen further, to 30. The sphere's plasmon needs ε₁ near −3.5 and a small ε₂.", "From 0.38 eV to 0.75 eV the crystal is hyperbolic: ε₁ is negative for one polarisation and positive for another, and in both larger in size than ε₂. The loss matters least at 0.48 eV, where ε is −25 + 7.6i across c and 9.5 + 0.29i along c. Its lower end is set by the positive ε₁, and just beyond it ε is 3.1 + 3.8i along c. Its upper end is set by the negative ε₁, and just beyond it ε is −1.9 + 1.9i across c."]}, "run_times": {"this_property": ["r²SCAN+rVV10 single point with independent-particle optics (7 atoms, 676 k-points, 84 bands, k·p interpolation between the k-points): 62 s on 4 vCPUs (Intel Xeon)."]}}